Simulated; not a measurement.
{"series": "Core levels after adsorption of the metal carbonyls on fluorinated monoclinic HfO₂(-111), with 18.3 F per nm²", "what_changes": "the metal", "about": "These values are gathered from the members' own records, and the series may have further members that aren't given here. A pair of members is compared in the methods that have both. The methods disagree on it if two put it in opposite orders, each by more than any stated margin, and it's otherwise too close to tell if one is within that margin. Signs are counted likewise. A percentage is null where the mean size is within the margin. Agreement between methods doesn't show that they're right.", "quantities": [{"quantity": "O 1s binding energy from the clean face's vacuum level, in eV", "methods_and_checks": ["Plane-wave PAW DFT in VASP 6.6.1, as the difference of total energies with and without a core hole, corrected on a surface for the hole's periodic images. Each functional takes the same structure, which r²SCAN+rVV10 in our DFT code relaxed, mostly from a learned potential's proposal. Each element's binding energies are tied to one measured line, so the functionals' agreement on their size shows little, and it's their changes between members that test them. The runs have a frozen core, and on our test molecules r²SCAN's 2p shifts of Al, Si, P and S were on average 6 to 7% larger than all-electron PySCF's, by up to 0.6 eV, and some metals' were off by as large a share or more. A small shift whose initial- and final-state parts nearly cancel can be off by a larger one. A member with unlike atoms of an element gives the sort that its note names. Unless the quantity names an element, that atom can be of another element from one member to the next, as the one that binds comes first. Outside metals each face has its own zero, its vacuum level, so a change of binding energy between faces includes that of their potentials, and spectra wouldn't show it as it stands. Members can differ in their site and coverage, and their own records have the known errors."], "members": [{"member": "Mo(CO)6", "note": "", "r²SCAN": 539.74, "HSE06": 539.72, "PBEsol": 539.7}, {"member": "W(CO)6", "note": "1s of O in W(CO)6, bonded to C, and to Hf of the surface; its sort is unchecked against measurements", "r²SCAN": 539.7, "HSE06": 539.67, "PBEsol": 539.66}], "agreement": {"margin": 0.1, "all methods": {"on_each_member's_sign": {"agree": 2, "disagree": 0}, "on_each_pair's_order": {"agree": 0, "disagree": 0, "too_close_to_tell": 1}}, "HSE06 against r²SCAN": {"on_each_member's_sign": {"agree": 2, "disagree": 0}, "on_each_pair's_order": {"agree": 0, "disagree": 0, "too_close_to_tell": 1}, "mean_difference": -0.025, "mean_absolute_difference_as_percent_of_the_mean_size": 0.0, "mean_absolute_difference_in_changes_between_members_as_percent_of_their_mean_size": null}, "PBEsol against r²SCAN": {"on_each_member's_sign": {"agree": 2, "disagree": 0}, "on_each_pair's_order": {"agree": 0, "disagree": 0, "too_close_to_tell": 1}, "mean_difference": -0.04, "mean_absolute_difference_as_percent_of_the_mean_size": 0.0, "mean_absolute_difference_in_changes_between_members_as_percent_of_their_mean_size": null}}}, {"quantity": "C 1s binding energy from the clean face's vacuum level, in eV", "methods_and_checks": ["Plane-wave PAW DFT in VASP 6.6.1, as the difference of total energies with and without a core hole, corrected on a surface for the hole's periodic images. Each functional takes the same structure, which r²SCAN+rVV10 in our DFT code relaxed, mostly from a learned potential's proposal. Each element's binding energies are tied to one measured line, so the functionals' agreement on their size shows little, and it's their changes between members that test them. The runs have a frozen core, and on our test molecules r²SCAN's 2p shifts of Al, Si, P and S were on average 6 to 7% larger than all-electron PySCF's, by up to 0.6 eV, and some metals' were off by as large a share or more. A small shift whose initial- and final-state parts nearly cancel can be off by a larger one. A member with unlike atoms of an element gives the sort that its note names. Unless the quantity names an element, that atom can be of another element from one member to the next, as the one that binds comes first. Outside metals each face has its own zero, its vacuum level, so a change of binding energy between faces includes that of their potentials, and spectra wouldn't show it as it stands. Members can differ in their site and coverage, and their own records have the known errors."], "members": [{"member": "Mo(CO)6", "note": "", "r²SCAN": 293.28, "HSE06": 293.67, "PBEsol": 293.23}, {"member": "W(CO)6", "note": "1s of C in W(CO)6, bonded to O and W; its sort is unchecked against measurements", "r²SCAN": 293.28, "HSE06": 293.66, "PBEsol": 293.22}], "agreement": {"margin": 0.1, "all methods": {"on_each_member's_sign": {"agree": 2, "disagree": 0}, "on_each_pair's_order": {"agree": 0, "disagree": 0, "too_close_to_tell": 1}}, "HSE06 against r²SCAN": {"on_each_member's_sign": {"agree": 2, "disagree": 0}, "on_each_pair's_order": {"agree": 0, "disagree": 0, "too_close_to_tell": 1}, "mean_difference": 0.385, "mean_absolute_difference_as_percent_of_the_mean_size": 0.1, "mean_absolute_difference_in_changes_between_members_as_percent_of_their_mean_size": null}, "PBEsol against r²SCAN": {"on_each_member's_sign": {"agree": 2, "disagree": 0}, "on_each_pair's_order": {"agree": 0, "disagree": 0, "too_close_to_tell": 1}, "mean_difference": -0.055, "mean_absolute_difference_as_percent_of_the_mean_size": 0.0, "mean_absolute_difference_in_changes_between_members_as_percent_of_their_mean_size": null}}}, {"quantity": "shift from the substrate's own line, of a surface atom that the species has changed, in eV", "methods_and_checks": ["Plane-wave PAW DFT in VASP 6.6.1, as the difference of total energies with and without a core hole, corrected on a surface for the hole's periodic images. Each functional takes the same structure, which r²SCAN+rVV10 in our DFT code relaxed, mostly from a learned potential's proposal. Each element's binding energies are tied to one measured line, so the functionals' agreement on their size shows little, and it's their changes between members that test them. The runs have a frozen core, and on our test molecules r²SCAN's 2p shifts of Al, Si, P and S were on average 6 to 7% larger than all-electron PySCF's, by up to 0.6 eV, and some metals' were off by as large a share or more. A small shift whose initial- and final-state parts nearly cancel can be off by a larger one. A member with unlike atoms of an element gives the sort that its note names. Unless the quantity names an element, that atom can be of another element from one member to the next, as the one that binds comes first. Outside metals each face has its own zero, its vacuum level, so a change of binding energy between faces includes that of their potentials, and spectra wouldn't show it as it stands. Members can differ in their site and coverage, and their own records have the known errors."], "members": [{"member": "Mo(CO)6", "note": "4f7/2 of surface Hf bonded to 3 O and 4 F, and to O of the species; its own record has a doubt; its sort is unchecked against measurements. Its energy was slow to settle, probably as electrons drifted into a level that the hole pulls down, so every functional's value may include some or all of that transfer.", "HSE06": 1.01, "PBEsol": 0.92}, {"member": "W(CO)6", "note": "4f7/2 of surface Hf bonded to 3 O and 4 F, and to O of the species; its own record has a doubt; its sort is unchecked against measurements. Its energy was slow to settle, probably as electrons drifted into a level that the hole pulls down, so every functional's value may include some or all of that transfer.", "HSE06": 1.0, "PBEsol": 0.92}]}]}